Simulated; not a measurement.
{"formula": "La2MgHfO6", "space_group": "P2_1/c", "property": "electronic permittivity and Born charges", "method": {"name": "HSE06 perturbation theory, with the ions held, on the structure from r²SCAN", "program": "dft", "known_error": "In our tests of HSE06 on 19 crystals without moments, the electronic permittivity was typically 2% from the measured one, and at worst 35% too low."}, "notes": ["The indices and the reflectance, at normal incidence, hold well below the gap and above the vibrations, and the polarisability is by Clausius and Mossotti's relation. A single permittivity is a mean over directions, and the single index and the reflectance follow from the mean electronic permittivity. The principal indices are listed lowest first, and the birefringence is their spread.", "Tensors have x along a and y in the plane of a and b, and a Born tensor is that of the atom at its site's listed position, with a row for each direction of the field. An element's sites are numbered in the structure's order.", "The structure's stability wasn't tested in HSE06.", "The values leave out spin–orbit coupling.", "The remaining notes are on the crystal's structure and ground state.", "The gap in r²SCAN is typically 20 to 30% too narrow, by our tests."], "structure": {"cell": {"a": 5.66, "b": 5.761, "c": 9.833, "beta": 124.92}, "sites": [["La", "4e", 0.2384, 0.0419, 0.7489], ["Mg", "2a", 0, 0, 0], ["Hf", "2d", 0.5, 0, 0.5], ["O", "4e", 0.1581, 0.2042, 0.451], ["O", "4e", 0.2443, 0.7079, 0.4484], ["O", "4e", 0.3463, 0.0296, 0.2516]], "relaxed_in": "r²SCAN", "starting_structure": "a calculated one from the Alexandria database"}, "values": {"electronic_permittivity": 4.09, "refractive_index": 2.02, "principal_refractive_indices": [2.005, 2.021, 2.044], "birefringence": 0.039, "reflectance_below_the_gap": 0.115, "electronic_polarisability_Å3_per_formula_unit": 15.9, "electronic_permittivity_tensor": [[4.17, 0, 0.03], [0, 4.08, 0], [0.03, 0, 4.03]], "born_charges_e": [{"site": "La", "mean": 4.14, "tensor": [[4.36, 0.29, 0.16], [0.1, 4.12, -0.02], [-0.12, 0.16, 3.93]]}, {"site": "Mg", "mean": 2.28, "tensor": [[2.27, 0.07, -0.06], [0.04, 2.3, 0.07], [-0.01, 0.05, 2.29]]}, {"site": "Hf", "mean": 4.73, "tensor": [[4.81, -0.05, -0.2], [0.41, 4.63, -0.22], [0.5, 0, 4.76]]}, {"site": "O1", "mean": -2.53, "tensor": [[-2.84, 0.17, -0.2], [0.17, -2.4, 0.1], [-0.25, 0, -2.34]]}, {"site": "O2", "mean": -2.55, "tensor": [[-2.37, -0.19, -0.21], [-0.21, -2.95, -0.4], [-0.23, -0.41, -2.33]]}, {"site": "O3", "mean": -2.57, "tensor": [[-2.69, 0.33, 0.38], [0.27, -2.23, 0.16], [0.36, 0.17, -2.78]]}]}, "ground_state": {"method": "r²SCAN", "program": "dft", "energy_above_hull_meV_per_atom": 0, "magnetic_order": "none"}, "run_times": {"this_property": ["HSE06 single point (20 atoms, 12 k-points): 13 s on 16 vCPUs (AMD EPYC).", "HSE06 DFPT permittivity and Born charges with their ground state (20 atoms, 12 k-points, further k-points of its own for the field's response): 75 s on 16 vCPUs (AMD EPYC).", "Together these used 23 vCPU-minutes."]}}